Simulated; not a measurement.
{"formula": "Mg3Al", "space_group": "I4/mmm", "property": "orbital make-up of the electronic states", "method": {"name": "r²SCAN, with Löwdin's projections of the states", "program": "our DFT code", "known_error": "In our tests on 61 crystals, our DFT code and VASP agreed within 0.05 eV on a centre and 1 point on a share nine times in ten, but another choice of orbitals often changes a share by 10 to 60% of itself, and typically moves a centre by 0.1 eV, or by 0.3 for an early metal's d and 0.7 for a metal's p."}, "notes": ["Our DFT code projects the states on free atoms' orbitals, made orthogonal by Löwdin's method, and our own script averages over energy, so counts and shares are approximate.", "A shell's centre is the mean energy of the middle 80% of its filled states, over all its element's atoms, and its marks are the means around their 10% and 90% points. Its count includes its share of the bonds, so a formally empty shell has one too.", "Energies are from the Fermi level, and states are counted down to −17 eV. A shell may have gaps between its marks, so its centre is a mean and needn't be a level. Weight in a distant band can pull a mark far out, and the centre too.", "Densities of states are of both spins, and are converged to about 5%, except beside narrow peaks and in dips. Those at the Fermi level are averaged over about 0.1 eV, so beside a steep edge they take in its tail."], "caution": "Some of these results are doubtful; see the notes after them.", "structure": {"cell": {"a": 4.363, "c": 8.698}, "sites": [["Mg", "2a", 0, 0, 0], ["Mg", "4d", 0, 0.5, 0.25], ["Al", "2b", 0, 0, 0.5]], "relaxed_in": "r²SCAN", "starting_structure": "a calculated one from the Alexandria database"}, "values": {"filled_shells": {"Al 3p": {"electrons_per_atom": 3.5, "centre_eV": -2.59, "lower_mark_eV": -5.1, "upper_mark_eV": -0.6}}, "states_at_the_fermi_level_per_eV_per_atom": 0.38, "mean_states_per_eV_per_atom_in_ranges_from_the_fermi_level": {"−1.5 to 0 eV": 0.39, "−0.3 to 0 eV": 0.39, "0 to 0.3 eV": 0.38, "0 to 1.5 eV": 0.4}, "shares_at_the_fermi_level_percent": {"Al 3p": 38, "the rest": 62}, "states_at_the_fermi_level_per_eV_per_atom_of_its_element": {"Al 3p": 0.58}}, "ground_state": {"method": "r²SCAN", "program": "our DFT code", "energy_above_hull_meV_per_atom": 34, "magnetic_order": "none"}, "notes_on_the_results": {"notes": ["Within 1.5 eV of the Fermi level the density of states, per eV and atom and averaged over about 0.1 eV, is highest (0.44) at +0.85 eV. Within 1.5 eV of the Fermi level it is lowest (0.32) at the lower end of that range.", "The rest of the states lies in shells that aren't named, such as most elements' outer s, or in no orbital, as between the atoms. At the Fermi level it is so large that the named shells are a poor description. Most metals' empty p shells aren't projected on, so their neighbours' counts and shares take in part of that weight.", "The remaining notes are on the crystal's structure and ground state.", "Another structure of this formula, one from the Materials Project in space group P6_3/mmc, lies 15 meV per atom below the crystal."]}, "run_times": {"this_property": ["Our DFT code, r²SCAN single point with density of states (4 atoms, 9×9×9 k-mesh, 17×17×17 k-mesh for the density of states): 30 s on 4 vCPUs (Intel Xeon)."]}}